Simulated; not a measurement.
{"formula": "La2NiIrGa", "space_group": "P4/nmm", "property": "orbital make-up of the electronic states", "method": {"name": "r²SCAN, with Löwdin's projections of the states", "program": "our DFT code", "known_error": "In our tests on 61 crystals, our DFT code and VASP agreed within 0.05 eV on a centre and 1 point on a share nine times in ten, but another choice of orbitals often changes a share by 10 to 60% of itself, and typically moves a centre by 0.1 eV, or by 0.3 for an early metal's d and 0.7 for a metal's p."}, "notes": ["Our DFT code projects the states on free atoms' orbitals, made orthogonal by Löwdin's method, and our own script averages over energy, so counts and shares are approximate.", "A shell's centre is the mean energy of the middle 80% of its filled states, over all its element's atoms, and its marks are the means around their 10% and 90% points. Its count includes its share of the bonds, so a formally empty shell has one too.", "Energies are from the Fermi level, and states are counted down to −12 eV, or −17 for La 5d, Ga 4s and Ga 4p. A shell may have gaps between its marks, so its centre is a mean and needn't be a level. Weight in a distant band can pull a mark far out, and the centre too.", "Densities of states are of both spins, and are converged to about 5%, except beside narrow peaks and in dips. Those at the Fermi level are averaged over about 0.1 eV, so beside a steep edge they take in its tail.", "The rest of the states lies in shells that aren't named, such as most elements' outer s, or in no orbital, as between the atoms. Most metals' empty p shells aren't projected on, so their neighbours' counts and shares take in part of that weight.", "The d shell of La is wide enough to take in part of the neighbours' states, so its weight in the filled states and at the Fermi level can be too high.", "The f shell of La is empty in the free atom, so its count is mixed in from other states, and its weight in the filled states and at the Fermi level depends much on the projection.", "These states are calculated without spin–orbit coupling, which would split Ir 5d."], "values": {"filled_shells": {"La 5d": {"electrons_per_atom": 2.1, "centre_eV": -2.37, "lower_mark_eV": -4.6, "upper_mark_eV": -0.4}, "La 4f": {"electrons_per_atom": 0.2, "centre_eV": -1.9, "lower_mark_eV": -3.0, "upper_mark_eV": -0.5}, "Ni 3d": {"electrons_per_atom": 8.8, "centre_eV": -1.89, "lower_mark_eV": -2.9, "upper_mark_eV": -0.9}, "Ir 5d": {"electrons_per_atom": 8.1, "centre_eV": -2.34, "lower_mark_eV": -3.1, "upper_mark_eV": -1.6}, "Ga 4s": {"electrons_per_atom": 1.3, "centre_eV": -6.55, "lower_mark_eV": -8.0, "upper_mark_eV": -3.2}, "Ga 4p": {"electrons_per_atom": 2.3, "centre_eV": -2.25, "lower_mark_eV": -4.8, "upper_mark_eV": -0.5}}, "states_at_the_fermi_level_per_eV_per_atom": 0.69, "mean_states_per_eV_per_atom_in_ranges_from_the_fermi_level": {"−1.5 to 0 eV": 0.72, "−0.3 to 0 eV": 0.64, "0 to 0.3 eV": 0.77, "0 to 1.5 eV": 0.78}, "shares_at_the_fermi_level_percent": {"La 5d": 44, "Ni 3d": 21, "Ga 4p": 16, "La 4f": 4, "Ir 5d": 4, "Ga 4s": 1, "the rest": 11}, "states_at_the_fermi_level_per_eV_per_atom_of_its_element": {"La 5d": 0.75, "La 4f": 0.064, "Ni 3d": 0.73, "Ir 5d": 0.12, "Ga 4s": 0.026, "Ga 4p": 0.55}}, "structure": {"origin_choice": 2, "cell": {"a": 4.211, "c": 13.308}, "sites": [["La", "2c", 0.25, 0.25, 0.176], ["La", "2c", 0.25, 0.25, 0.6038], ["Ni", "2a", 0.75, 0.25, 0], ["Ir", "2c", 0.25, 0.25, 0.3813], ["Ga", "2c", 0.25, 0.25, 0.9128]], "relaxed_in": "r²SCAN", "starting_structure": "a calculated one from the Alexandria database"}, "ground_state": {"method": "r²SCAN", "program": "our DFT code", "energy_above_hull_meV_per_atom": 51, "magnetic_order": "none"}, "notes_on_the_results": {"notes": ["Within 1.5 eV of the Fermi level the density of states, per eV and atom and averaged over about 0.1 eV, is highest (2.08) at the lower end of that range. Within 1.5 eV of the Fermi level it is lowest (0.28) at −0.55 eV."]}, "run_times": {"this_property": ["Our DFT code, r²SCAN single point with density of states (10 atoms, 243 k-points, 1,280-point k-mesh for the density of states): 21 s on 16 vCPUs (AMD EPYC)."]}}